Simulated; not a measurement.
{"formula": "TeSO4", "space_group": "Cc", "property": "large polarons", "method": {"name": "r²SCAN, by Fröhlich's model and Feynman's solution of it, from the band masses, the Born charges and the vibrations at Γ", "program": "dft", "known_error": "In our tests on six simple semiconductors and halides, the electrons' coupling lay within 20% of the value that follows from measurements in five (listed by Devreese, arXiv:cond-mat/0004497) and was half of it in CuCl (whose measured phonon we took from memory), and holes, edges of d or f bands and compounds of Pb, Bi or Po weren't tested."}, "notes": ["Spin–orbit coupling is left out. Where an edge is made of the levels of Te, other than s levels, it can change that carrier's mass severalfold, and the other values change with the mass.", "Masses are in electron masses, at the polar phonons' energy from each band edge, and α is the Fröhlich coupling. The model leaves out short-range forces, which can trap a carrier whatever its α.", "Here k is in the reciprocal vectors of the cell that is given.", "The remaining notes are on the crystal's structure and ground state.", "The gap in r²SCAN is typically 20 to 30% too narrow, by our tests.", "With spin–orbit coupling a gap in r²SCAN is usually too narrow, so it needn't be nearer the real one than the gap without."], "structure": {"cell": {"a": 7.761, "b": 12.311, "c": 4.414, "beta": 120.8}, "sites": [["Te", "4a", 0, 0.1126, 0], ["S", "4a", 0.0228, 0.3736, 0.2621], ["O", "4a", -0.0015, 0.2534, 0.3208], ["O", "4a", 0.2083, 0.368, 0.1815], ["O", "4a", 0.3569, 0.0963, 0.401], ["O", "4a", 0.4788, 0.451, 0.8715]], "relaxed_in": "r²SCAN", "starting_structure": "a calculated one from the Alexandria database"}, "values": {"electron_frohlich_coupling": 3.13, "electron_polaron_binding_meV": 193, "electron_polaron_mass_m_e": 2.2, "hole_frohlich_coupling": 5.64, "hole_polaron_binding_meV": null, "hole_polaron_mass_m_e": null, "mean_longitudinal_polar_phonon_meV": 59}, "ground_state": {"method": "r²SCAN", "program": "dft", "energy_above_hull_meV_per_atom": 90, "magnetic_order": "none"}, "notes_on_the_results": {"notes": ["ε∞ is 3.96 and ε₀ is 16.5, and 1/ε∞ − 1/ε₀, as a mean over directions, is 0.187. The longitudinal polar modes that screen most lie between 25 and 129 meV. One mean stands for them only roughly.", "Electrons, at a point near k = (0.17, 0.25, 0.33): the conductivity mass is 0.99, and α uses ⟨√m⟩² = 1.1. Summed over the polar modes, α is 3.13, and with a mean phonon of 59 meV the length √(ħ/2mω) is 7.6 Å. The polaron is bound by 193 meV, and its mass is 2.2. With the band's anisotropy, the coupling adds to the polaron's mass, to first order, as α = 3.80 would in a round band. By direction and band, the masses run from about 0.54 to 4.4 or more, so one mass stands for them only roughly.", "Holes, at the zone-boundary point k = (0.5, 0.5, −0.5): the conductivity mass is 3.2, and α uses ⟨√m⟩² = 3.6. Summed over the polar modes, α is 5.64, and with a mean phonon of 60 meV the length √(ħ/2mω) is 4.2 Å. The polaron is bound by 374 meV, and its mass is 27. With the band's anisotropy, the coupling adds to the polaron's mass, to first order, as α = 7.18 would in a round band. By direction and band, the masses run from about 1.7 to 21 or more, so one mass stands for them only roughly. The polaron's binding and mass count as no value, since so strongly coupled a carrier may well trap itself and hop, which a large polaron's model doesn't describe.", "Each band within 0.12 eV of an edge is calculated out to 0.4 Å⁻¹ from it, and interpolated smoothly between the calculated directions. The conductivity mass is from the carriers' mean squared speed in those bands, by Boltzmann's weights. Their kT is set to two fifths of the phonons' energy, so that a parabolic band's current would be carried at that energy.", "For the coupling and the range of masses, a band is taken as a parabola in each direction, which understates α and the polaron's mass where it flattens further out. Where it doesn't reach the phonons' energy, the parabola is fitted where it comes nearest to that, and is rough. In the coupling, a split-off band counts by its Boltzmann factor at 300 K, or is left out if it's over 0.04 eV away and flat in some direction. A polaron's mass is the conductivity mass times the factor that Feynman's whole solution gives for the ellipsoid that best fits its band."]}, "run_times": {"this_property": ["r²SCAN DFPT Γ-point phonons, permittivity and Born charges with their ground state (12 atoms, 54 k-points, further k-points of its own for the field's response): 22 s on 16 vCPUs (AMD EPYC).", "r²SCAN single point with band energies, 2 runs (12 atoms, 54 k-points): 10 s (bands at 189 k-points) and 15 s (bands at 393 k-points) on 16 vCPUs (AMD EPYC).", "r²SCAN single point with band energies (12 atoms, 54 k-points, bands at 1 k-point): 6 s on 4 vCPUs (AMD EPYC).", "Together these used 13 vCPU-minutes."]}}